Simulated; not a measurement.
{"formula": "BaZn2Si2O7", "space_group": "Cmcm", "property": "relaxed structure and formation energy", "method": {"name": "r²SCAN", "program": "dft", "known_error": "On oxides and halides in our tests, it missed measured formation enthalpies by 0.07 eV per atom and volumes by 1% on average. Its competing phases and elements may have used one too. Put on one zero, their energies agreed within 0.13 meV per atom in nine of ten, but about one magnetic run in fifty ended in another state."}, "notes": ["The hull is built from a list of measured and predicted phases of these elements, in the same method. Most of those were relaxed by a learned potential and then loosely by DFT, which in a few left the potential's cell as it was.", "A label such as O1 counts that element's sites, in the structure's order.", "The formation energy is relative to bcc Ba, hcp Zn, diamond Si and O₂ molecules.", "The relaxed crystal is itself among the listed phases, one from the Materials Project.", "The gap in r²SCAN is typically 20 to 30% too narrow, by our tests."], "values": {"formation_energy_eV_per_atom": -2.682, "energy_above_hull_meV_per_atom": 0, "cohesive_energy_eV_per_atom": 5.53, "band_gap_eV": 4.02, "gap_is_direct": false, "least_direct_gap_eV": 4.16, "density_g_per_cm3": 4.31, "volume_Å3_per_atom": 14.02, "magnetic_order": "none", "dimensions_of_bonding": 3, "is_polar": false, "nearest_neighbours_Å": {"Si–O": 1.61, "Zn–O": 1.94, "Ba–O": 2.66}, "neighbours": {"Ba": "7 O (4 at 2.66, 1 at 2.76 and 2 at 3.26 Å) [2 more O at 3.43 Å]", "Zn": "4 O (2 at 1.94 and 2 at 1.98 Å) [ZnO₄ tetrahedron, angles 103 to 115°]", "Si": "4 O (2 at 1.61, 1 at 1.64 and 1 at 1.68 Å) [SiO₄ tetrahedron, angles 102 to 116°]", "O1": "2 Si at 1.68 Å (133° apart) and 1 Ba at 2.76 Å", "O2": "1 Si at 1.64 Å, 2 Zn at 1.98 Å and 1 Ba at 3.26 Å", "O3": "1 Si at 1.61 Å, 1 Zn at 1.94 Å (Si–O–Zn 126°) and 1 Ba at 2.66 Å"}, "shortest_distances_of_other_pairs_Å": {"Zn–Si": 3.06, "Si–Si": 3.08, "Zn–Zn": 3.31, "Ba–Si": 3.66, "Ba–Zn": 3.95}, "lowest_mixture_of_other_formulas": [{"formula": "Ba2ZnSi2O7", "space_group": "C2/c", "share_of_atoms": 0.429, "formation_energy_eV_per_atom": -2.999, "structure_is_from": "the Materials Project"}, {"formula": "Zn2SiO4", "space_group": "R-3", "share_of_atoms": 0.417, "formation_energy_eV_per_atom": -2.263, "structure_is_from": "the Materials Project"}, {"formula": "BaZnSi3O8", "space_group": "P-1", "share_of_atoms": 0.155, "formation_energy_eV_per_atom": -2.914, "structure_is_by_analogy": true}], "energy_above_that_mixture_meV_per_atom": -3}, "measured": ["Measured on BaZn2Si2O7 (Cmc21): volume 13.93 Å³/atom (diffraction)."], "structure": {"cell": {"a": 12.96, "b": 7.838, "c": 6.625}, "sites": [["Ba", "4c", 0, 0.2335, 0.25], ["Zn", "8e", 0.2747, 0, 0], ["Si", "8g", 0.1187, 0.7962, 0.25], ["O", "4c", 0, 0.881, 0.25], ["O", "8g", 0.1929, 0.9663, 0.25], ["O", "16h", 0.1317, 0.3104, 0.5445]], "relaxed_in": "r²SCAN", "before_relaxation": {"source": "a calculated one from the Materials Project", "space_group": "Cmc2_1", "cell": {"a": 13.167, "b": 7.751, "c": 6.825}, "sites": [["Ba", "4a", 0, 0.2398, 0], ["Zn", "8b", 0.2262, 0.0008, 0.2465], ["Si", "8b", 0.1164, 0.2994, 0.5013], ["O", "4a", 0, 0.3932, 0.503], ["O", "8b", 0.1253, 0.1837, 0.3041], ["O", "8b", 0.1306, 0.1931, 0.7048], ["O", "8b", 0.1953, 0.4669, 0.4969]]}}, "notes_on_the_results": {"notes": ["DFT reaches this structure both by itself and after a learned potential has taken the relaxation's first steps. No distortion of lower symmetry was looked for, except any that an order of spins or orbitals brings, so the crystal may be unstable against one.", "The crystal's relaxation began in space group Cmc2_1 with 24 atoms in the primitive cell, and ended within 0.03 Å of the higher symmetry of space group Cmcm.", "Through its 7 O, Ba shares edges with 2 Si, and corners with 8 Zn and 4 Si. Through its 4 O, Zn shares corners with 4 Ba, 2 Zn (Zn–O–Zn 113°) and 4 Si. Through its 4 O, Si shares an edge with 1 Ba, and corners with 2 Ba, 4 Zn and 1 Si (Si–O–Si 133°).", "No other structure of this formula was found to lie lower.", "No moments survive from a start with parallel spins.", "The band gap is indirect, from the zone-boundary point k = (1, 0, 0) to Γ. The least direct gap lies at Γ. Here k is in the reciprocal axes of the conventional cell."]}, "run_times": {"relaxation_and_ground_state": ["r²SCAN single point, 2 runs (24 atoms, 36 k-points, spin-polarised): 3 s each on one H100 GPU.", "r²SCAN single point (24 atoms, 120 k-points): 33 s on 4 vCPUs (Intel Xeon Platinum 8488C).", "r²SCAN relaxation, 2 runs (24 atoms): 27 s (3×3×3 k-mesh, 6 steps) and 41 s (36 k-points, 7 steps) on 4 vCPUs (Intel Xeon 6975P-C).", "r²SCAN single point with band energies, 2 runs (24 atoms, 36 k-points): 12 s (bands at 8 k-points) and 15 s (bands at 52 k-points) on 4 vCPUs.", "Together these used 8.5 vCPU-minutes and 6 s of an H100."]}}